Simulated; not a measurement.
{"formula": "Ca6ThTe8", "space_group": "Fm-3m", "property": "effective masses", "method": {"name": "r²SCAN+rVV10 without spin–orbit coupling or phonons, as the bare bands' conductivity masses, averaged over each edge's carriers at 300 K", "program": "The DFT code and BoltzTraP2 26.3.1", "known_error": "We have no test on the bands of thorium, whose masses depend strongly on the functional."}, "notes": ["The distance to the next band is the least at one k-point, among the states within 0.1 eV of the edge.", "Spin–orbit coupling splits a degenerate valence top, and in our tests on nine cubic crystals made the holes' density-of-states mass 1.8 times lighter.", "In reality an actinide's 5f bands are much changed by spin–orbit coupling and by correlation, which are left out, so the figures for any edge that is made of them are only a rough guide.", "The remaining notes are on the crystal's structure and ground state.", "The gap in r²SCAN+rVV10 is typically 20 to 30% too narrow, by our tests.", "With spin–orbit coupling a gap in r²SCAN+rVV10 is usually too narrow, so it needn't be nearer the real one than the gap without."], "values": {"electron_mass_mₑ": 0.46, "electron_density_of_states_mass_mₑ": 1.2, "effective_density_of_conduction_states_at_300_K_per_cm3": 3.2e+19, "conduction_bottom_at": "Γ", "distance_to_the_next_conduction_band_eV": 0.0, "hole_mass_mₑ": 1.0, "hole_density_of_states_mass_mₑ": 1.9, "effective_density_of_valence_states_at_300_K_per_cm3": 6.7e+19, "valence_top_at": "Γ", "distance_to_the_next_valence_band_eV": 0.0}, "structure": {"cell": {"a": 12.689}, "sites": [["Ca", "24d", 0, 0.25, 0.25], ["Th", "4a", 0, 0, 0], ["Te", "8c", 0.25, 0.25, 0.25], ["Te", "24e", 0.2481, 0, 0]], "relaxed_in": "r²SCAN+rVV10", "starting_structure": "a calculated one from the Alexandria database"}, "ground_state": {"method": "r²SCAN+rVV10", "program": "dft", "energy_above_hull_meV_per_atom": 21, "magnetic_order": "none"}, "notes_on_the_results": {"notes": ["Three bands meet at the conduction bottom, to within 5 meV.", "Three bands meet at the valence top, to within 5 meV."]}, "run_times": {"this_property": ["r²SCAN+rVV10 single point with band energies (15 atoms, 3×3×3 k-mesh, bands at 10 k-points): 33 s on 4 vCPUs (Intel Xeon).", "r²SCAN+rVV10 single point with band energies, 5 runs (15 atoms, 3×3×3 k-mesh): from 15 s (bands at 72 k-points) to 56 s (bands at 320 k-points) on 16 vCPUs (Intel Xeon), summing to 2.6 min.", "BoltzTraP2, band interpolation and Boltzmann transport (15 atoms, 6 bands, 204 irreducible k-points): 4 s on 4 vCPUs (Intel Xeon).", "Together these used 44 vCPU-minutes."]}}